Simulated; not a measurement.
{"formula": "ScZrP", "space_group": "Pnma", "property": "relaxed structure and formation energy", "method": {"name": "r²SCAN", "program": "dft", "known_error": "On compounds other than oxides and halides in our tests, it missed measured formation enthalpies by 0.06 eV per atom and volumes by 1.6% on average. Its competing phases and elements may have used any of our builds. Put on one zero, their energies agreed within 0.13 meV per atom in nine of ten, but about one magnetic run in fifty ended in another state."}, "notes": ["A learned potential took the relaxation's first steps, and DFT finished it. No distortion of lower symmetry was looked for, except any that an order of spins or orbitals brings, so the crystal may be unstable against one.", "The hull is built from a list of measured and predicted phases of these elements, in the same method. Most of those were relaxed by a learned potential and then loosely by DFT, which in a few left the potential's cell as it was.", "In our tests the cohesive energies of 22 transition metals missed by 0.4 eV per atom on average, and a compound carries its elements' errors in proportion.", "The states at the Fermi level are averaged over about 0.1 eV.", "The formation energy is relative to hcp Sc (ferromagnetic in r²SCAN, unlike the real metal; the moments lower that metal by about 40 meV per Sc atom), ω-Zr (lower in r²SCAN than its usual form) and black P (measured enthalpies usually start from red P or else from white P, which lies higher)."], "caution": "Some of these results are doubtful; see the notes after them.", "structure": {"cell": {"a": 6.913, "b": 3.779, "c": 8.385}, "sites": [["Sc", "4c", 0.1356, 0.25, 0.0582], ["Zr", "4c", 0.038, 0.25, 0.6641], ["P", "4c", 0.2505, 0.25, 0.3585]], "relaxed_in": "r²SCAN", "before_relaxation": {"source": "a calculated one from the Alexandria database", "space_group": "Pnma", "cell": {"a": 6.9, "b": 3.792, "c": 8.393}, "sites": [["Sc", "4c", 0.136, 0.25, 0.0592], ["Zr", "4c", 0.0389, 0.25, 0.6652], ["P", "4c", 0.2497, 0.25, 0.3603]]}}, "values": {"formation_energy_eV_per_atom": -1.154, "energy_above_hull_meV_per_atom": 57, "cohesive_energy_eV_per_atom": 5.52, "band_gap_eV": 0.0, "states_at_fermi_level_per_eV_per_atom": 0.63, "unenhanced_sommerfeld_coefficient_mJ_per_K2_per_mol_of_atoms": 1.48, "density_g_per_cm3": 5.07, "volume_Å3_per_atom": 18.26, "magnetic_order": "ferromagnetic", "kind_of_order_is_decided_in_this_method": false, "net_moment_μB_per_formula_unit": 0.14, "dimensions_of_bonding": 3, "is_polar": false, "nearest_neighbours_Å": {"Sc–P": 2.64, "Zr–P": 2.75}, "neighbours": {"Sc": "4 P (1 at 2.64, 2 at 2.65 and 1 at 2.75 Å), 2 Sc at 2.84 Å and 6 Zr at 3.07 to 3.37 Å [ScP₄ tetrahedron, angles 91 to 121°]", "Zr": "5 P (2 at 2.75, 2 at 2.89 and 1 at 2.95 Å), 6 Sc at 3.07 to 3.37 Å and 6 Zr (2 at 3.38, 2 at 3.74 and 2 at 3.78 Å)", "P": "4 Sc (1 at 2.64, 2 at 2.65 and 1 at 2.75 Å) and 5 Zr (2 at 2.75, 2 at 2.89 and 1 at 2.95 Å)"}, "lowest_mixture_of_other_formulas": [{"formula": "Sc3P2", "space_group": "Pnma", "share_of_atoms": 0.556, "formation_energy_eV_per_atom": -1.425, "structure_is_from": "the Materials Project"}, {"formula": "Zr3P", "space_group": "P4_2/n", "share_of_atoms": 0.444, "formation_energy_eV_per_atom": -0.944, "structure_is_from": "the Materials Project"}], "energy_above_that_mixture_meV_per_atom": 57}, "notes_on_the_results": {"notes": ["Through its 4 P, Sc shares edges with 2 Sc and 6 Zr, and corners with 8 Sc (Sc–P–Sc 91 to 134°) and 8 Zr. Through its 5 P, Zr shares edges with 6 Sc and 6 Zr, and corners with 8 Sc and 8 Zr (Zr–P–Zr 138 to 141°).", "Another structure of this formula, one from Alexandria in space group P-62m, lies 39 meV per atom below the crystal. That structure has a formation energy of −1.193 eV per atom and 18.3 Å³ per atom, and is listed with 9 atoms in its primitive cell. On its own mesh of k-points, that structure's gap is zero in r²SCAN.", "The magnetic order is undecided, since the lowest states are too close to rank with confidence. DFT often gives a metal weak moments that the real one lacks, so this one's may not be real."]}, "run_times": {"relaxation_and_ground_state": ["The learned potential PET-MAD, first guess at the structure, which DFT may not use (12 atoms): 16 s on 4 vCPUs (AMD EPYC).", "r²SCAN single point, 8 runs (12 atoms): from 9 s (168 k-points, light settings) to 1.9 min (168 k-points, spin-polarised, light settings) on 4 vCPUs (Intel Xeon), summing to 5.0 min.", "r²SCAN single point, 4 runs (spin-polarised): from 12 s (12 atoms, 396 k-points) to 84 s (24 atoms, 90 k-points, light settings) on 16 vCPUs, summing to 2.2 min.", "r²SCAN relaxation, 2 runs (12 atoms): 9 s (396 k-points, 4 steps) and 24 s (168 k-points, spin-polarised, 6 steps) on 16 vCPUs (AMD EPYC).", "r²SCAN single point with band energies (12 atoms, 396 k-points, bands at 198 k-points, spin-polarised): 31 s on 16 vCPUs (Intel Xeon).", "Together these used 73 vCPU-minutes."]}}